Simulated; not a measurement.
{"formula": "Cd3(AsO4)2", "space_group": "P2_1/c", "property": "point defect", "of": {"defect": "F on O's site", "site": ["O", "4e", 0.1204, 0.5624, 0.1089]}, "method": {"name": "HSE06 supercell at one k-point, with the atoms held where r²SCAN left them after a search in PBEsol, and corrected for its size", "program": "VASP 6.6.1, with our DFT code for the band gap and the permittivities, and pydefect 0.10.1 for the correction"}, "notes": ["Only the nearest neighbours are listed, so longer bonds may be left out.", "The remaining notes are on the crystal's structure and ground state.", "The gap of an oxide of Zn, Cd, In or tetravalent Sn in r²SCAN is often half the real one."], "caution": "Some of these results are doubtful; see the notes after them.", "structure": {"cell": {"a": 9.283, "b": 12.048, "c": 6.634, "beta": 98.36}, "sites": [["Cd", "4e", 0.0513, 0.1165, 0.1557], ["Cd", "4e", 0.2817, 0.0809, 0.666], ["Cd", "4e", 0.356, 0.692, 0.6305], ["As", "4e", 0.082, 0.6366, 0.8922], ["As", "4e", 0.3931, 0.0877, 0.187], ["O", "4e", 0.0764, 0.2043, 0.5972], ["O", "4e", 0.0787, 0.5669, 0.6697], ["O", "4e", 0.1204, 0.5624, 0.1089], ["O", "4e", 0.2115, 0.7345, 0.8759], ["O", "4e", 0.2644, 0.0761, 0.9812], ["O", "4e", 0.2921, 0.1341, 0.3617], ["O", "4e", 0.47, 0.5383, 0.7518], ["O", "4e", 0.477, 0.6813, 0.3457]], "relaxed_in": "r²SCAN", "starting_structure": "a measured one from the Crystallography Open Database"}, "values": {"host_band_gap_eV": 3.5, "stable_charges": [1, -1], "transition_levels": [{"charges": "+1/-1", "above_valence_band_eV": 3.06, "below_conduction_band_eV": 0.44}]}, "ground_state": {"method": "r²SCAN", "program": "our DFT code", "energy_above_hull_meV_per_atom": 0, "magnetic_order": "none"}, "notes_on_the_results": {"notes": ["Charges from +1 to −1 were calculated, in a supercell of 104 atoms whose images lie 10.6 Å apart. There, at one mean-value k-point, away from Γ, VASP relaxed 13 defect structures with PBEsol, and then, with r²SCAN, the best at each charge that the defect held. A relaxation stops, often at its first step in the second functional, once it is predicted to gain under 4 meV more in the first or 8 meV in the second, and that gain is counted. One that runs out of steps may have up to 50 meV left. The size correction (after Kumagai and Oba) uses a static permittivity of 10.3 to 11.6 by axis. Of three sites it is on the one that is lowest at a charge of +1, by 0.27 and 0.42 eV in PBEsol. Its other charges were started only there, and on another site its levels may differ. Of the eight sites that O has, only three were calculated.", "VASP then ran HSE06 on two of the defect's structures and on the perfect cell, with the atoms held. Those are the states that were stable in r²SCAN or might become so, and the hybrid hasn't tested any other charge. The valence-band top is the perfect cell's highest level, moved by r²SCAN's step from its k-point to the true top, and the gap of 3.5 eV is HSE06's by our DFT code.", "As the Fermi level rises through the gap, the defect's charge goes from +1 to −1. (+1/−1) lies 3.06 eV above the valence-band top and 0.44 eV below the conduction-band bottom. It takes more than one electron at once (negative U), and there the charge 0 lies 0.41 eV higher by a hydrogen-like estimate.", "Counting from the valence-band top, the study from r²SCAN's energies, in the same gap, has (+1/−1) at 2.91 eV.", "At a charge of +1, it has 1 As at 1.74 Å, where O had 1 As at 1.69 Å and 1 Cd at 2.28 Å (of which 1 Cd is now 2.89 Å away), and lies 0.4 Å off the site, and one Cd atom has moved 0.8 Å away from the defect's site. At a charge of −1, it has 3 Cd at 2.29 to 2.39 Å, 1 As at 2.71 Å and 2 O at 2.76 Å, where O had 1 As at 1.69 Å and 2 Cd at 2.28 to 2.47 Å, and lies 1.5 Å off the site, and one O atom has moved 0.8 Å away from the defect's site.", "HSE06 often makes so wide a gap too narrow, by a few tenths of an eV or, in the widest, by over 2 eV, so levels may lie further from one edge or both than is given, and one just inside the true gap may be missed."], "on_the_method": {"known_error": "Twenty donors' levels were 0.13 eV from measured ones on average, but the eight deeper than 0.1 eV were 0.3 off and the worst 1.2."}}, "run_times": {"this_property": ["Our DFT code, r²SCAN single point (52 atoms, 12 k-points): 28 s on 4 vCPUs (AMD EPYC).", "Our DFT code, HSE06 single point with band energies (52 atoms, 12 k-points, bands at 1 k-point): 5.1 min on 32 vCPUs (AMD EPYC).", "Our DFT code, r²SCAN single point with band energies (52 atoms, 45 k-points, bands at 4 k-points): 31 s on 16 vCPUs (AMD EPYC).", "Our DFT code, r²SCAN DFPT Γ-point phonons, permittivity and Born charges with their ground state (52 atoms, 24 k-points, further k-points of its own for the field's response): 10 min on 16 vCPUs (AMD EPYC).", "pydefect, finite-size charge corrections, 14 runs: 2 to 4 s each on 4 vCPUs (AMD EPYC), summing to 42 s.", "Its runs, timed or not, include those on the perfect crystal, and the semilocal search for the defect's structures."]}}